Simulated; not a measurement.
{"formula": "Ni6GaGe", "space_group": "P4/mmm", "property": "magnetocrystalline anisotropy and orbital moments", "method": {"name": "r²SCAN with spin–orbit coupling, in the projected form, by second variation, summed by tetrahedra, without the spins' canting", "program": "dft", "known_error": "On 20 ferromagnetic metals in our tests, given their measured structures and orders, it had the measured easy direction for 16 and the anisotropy constant within a factor of two for 10, but another order can reverse its sign. r²SCAN has no unique form for spins that can tilt. On 60 random magnets with small cells, in the DFT code but with smearing, older PAW data and coarser k-meshes, the spin–orbit part in its multicollinear form, which we trust less, differed from the projected form's by a median of 21%, and had the other sign for 6."}, "notes": ["The anisotropy is for 0 K, and includes the dipolar energy. We haven't tested the orbital moments against measurements.", "An element's sites are numbered as they come in the structure."], "caution": "Some of these results are doubtful; see the notes after them.", "values": {"anisotropy_constant_MJ_per_m3": 0.018, "anisotropy_energy_meV_per_magnetic_atom": 0.0016, "easy_axis": "c", "direction_is_clear_of_the_k_point_error": false, "spin_magnetisation_T": 0.17, "orbital_moments_μB": {"spins along c": {"Ni1": 0.014, "Ni2": 0.007, "Ni3": 0.02}, "spins along a": {"Ni1": 0.026, "Ni2": 0.014, "Ni3": 0.015}}}, "structure": {"cell": {"a": 3.536, "c": 7.073}, "sites": [["Ni", "1a", 0, 0, 0], ["Ni", "1b", 0, 0, 0.5], ["Ni", "4i", 0, 0.5, 0.2512], ["Ga", "1c", 0.5, 0.5, 0], ["Ge", "1d", 0.5, 0.5, 0.5]], "relaxed_in": "r²SCAN", "starting_structure": "a calculated one from the Materials Project"}, "ground_state": {"method": "r²SCAN", "program": "dft", "energy_above_hull_meV_per_atom": 0, "magnetic_order": "ferromagnetic"}, "notes_on_the_results": {"notes": ["Spin–orbit coupling is added to the collinear state by second variation. In r²SCAN the spin moments within atomic spheres are Ni1 0.33, Ni2 0.21, Ni3 0.26 μB.", "The easy axis comes out as c. Spins at right angles to it, along a, cost 0.0016 meV per magnetic atom more, so K = 0.0179 MJ/m³, to within about 0.0365 from the k-points and how they are summed. K is too near its error, so which direction is easier isn't settled.", "In meV per magnetic atom, the energy along a less that along c is made of +0.0001 from spin–orbit coupling in second variation with smearing, +0.0015 from removing the smearing and +0.0000 from the dipolar fields between the atoms (without a sample's shape). Half the change in each element's spin–orbit energy is Ni −0.0001, Ga −0.0001, Ge +0.0000. That splits what two elements cause together equally between them, and would add up to the first part if second order were exact. Here the shares add up to −0.0002, which is far from it, so they are at best a rough guide to which element causes the anisotropy.", "Orbital moments are means over a site's atoms, projected on orthogonalised (Löwdin) atomic orbitals, in second variation, and positive where parallel to the atom's spin.", "The anisotropy field 2|K|/M would be 0.261 T and the hardness 0.87, but no field, magnetic hardness or energy product is given as a value, since K's sign isn't settled.", "The dipolar part is summed over the spin density of the run without spin–orbit coupling. It leaves out each atom's field on itself, taking an atom to be all the points that lie nearest to it.", "In its projected form, r²SCAN sees the spin density only along the direction that is being tested, so a tilt of the spins away from that direction has no exchange field. Symmetry lets the spins cant when they lie along some of these directions. The projected form leaves out the energy of that canting, which can exceed the whole anisotropy, and reverse its sign.", "By the DFT code's own check, second variation's spin–orbit part may be off even in sign, through terms of higher order in the coupling or too coarse a k-mesh.", "The finest k-mesh has 3,456 points. The directions' energies are summed on it by tetrahedra, which have no smearing but converge more slowly with the k-mesh. The density, the spin and orbital moments and the elements' shares have a Gaussian smearing of 0.1 eV. The PAW data and the cutoff, of 528 eV, are the defaults of the DFT code.", "The remaining notes are on the crystal's structure and ground state.", "DFT often gives a metal weak moments that the real one lacks, so this one's may not be real."]}, "run_times": {"this_property": ["r²SCAN single point (8 atoms, 432 k-points, spin-polarised): 17 s on 4 vCPUs (Intel Xeon).", "NumPy and SciPy, dipolar sum over the spin density: 3 s on 4 vCPUs (Intel Xeon).", "r²SCAN single point with force-theorem magnetic anisotropy, continued from the converged state (8 atoms, 432 k-points, 3,456-point k-mesh for the non-self-consistent bands, spin-polarised): 2.8 min on 4 vCPUs (Intel Xeon).", "Together these used 13 vCPU-minutes."]}}